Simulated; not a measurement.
{"material": "amorphous SiO₂/largely crystalline HfO₂ with an oxide layer of 75% Yb and 25% Ta", "family": "dipole layers between amorphous silica and largely crystalline hafnia", "design": {"dopant": "Yb", "codopant": "Ta", "share": 25}, "added_cations_1e14_per_cm2": {"Ta": 1.81, "Yb": 5.44}, "method": "Learned potentials made this structure. NEP89 quenched the two films, and PET-MAD relaxed them, and then, with every mass set to 25 u, melted the middle of the stack at 5000 K, held it at 3200 K for 4.5 ps, cooled it to 1400 K in 9 ps and then to 100 K, and relaxed it. r²SCAN in VASP at 420 eV (PAW, Γ point, dipole correction) then relaxed it for up to 12 steps, towards 0.12 eV/Å. Atoms tagged 0 stayed where the potentials put them, and those tagged 2 moved as one body. A threshold shift is the vacuum step of a blank, which is the same stack with a layer of HfO₂, less this stack's. The learned potential is poor for open 4f shells, so it melted Lu in place of Yb, and only the DFT relaxation tells the two apart. There Yb is trivalent, with its 4f electrons held in the core, so their levels are left out of the gap. Our DFT code has no PAW file of Eu, Gd or Yb with 4f in the core, so VASP calculated these cells. The undoped ones are our DFT code's.", "check_against_measurements": "This method missed its check: for six elements, differences between mean shifts were 0.32 V off, where 0.25 was allowed and predicting no change gives 0.44. That supports a large change's direction, and not its size. The other quantities are unchecked. No measured shift was compared for Yb.", "limits": "There is no silicon channel, gate metal or fixed charge, and the layer was put at the interface by hand. The potentials have no explicit long-range electrostatics. PET-MAD's energies favour large dipoles more than r²SCAN's do, so it probably exaggerates differences between layers. The slab's free faces can set its gap. The melt's height is fixed by an assumed volume for each oxide, which the added thickness mostly repeats.", "note": "This is one small glass. Its step scatters from glass to glass by 0.6 to 1.2 V, depending on the layer, so only the mean of many is a prediction. A state's shares are of its weight inside VASP's PAW spheres, and another division would give other shares.", "zero_of_the_shifts": "The blank only adds HfO₂ to HfO₂, which should shift nothing, yet its vacuum step lies 0.26 ± 0.05 V from that of the stack with no layer, for an unknown cause. So the zero of these shifts is unsure by about that much, and those from the blank were mostly more negative than the measured ones.", "threshold_shift_of_all_cells_V": {"mean": 0.003, "standard_error": 0.075, "cells": 128, "mean_from_the_stack_with_no_layer": 0.268}, "r2SCAN": {"vacuum_step_hafnia_less_silica_eV": -2.303, "slab_gap_eV": 3.491, "highest_filled_state_shares": {"O": 0.93, "Si": 0.0, "Hf": 0.0, "Yb": 0.07, "Ta": 0.0}, "lowest_empty_state_shares": {"O": 0.14, "Si": 0.0, "Hf": 0.71, "Yb": 0.01, "Ta": 0.14}, "threshold_shift_V": 0.359, "largest_force_left_eV_per_angstrom": 0.254, "dopants": {"Ta": {"effective_coordination_number": 4.54, "oxygen_bond_angstrom": 1.921, "share_of_its_oxygens_on_Si": 0.1, "share_of_its_oxygens_on_Hf": 0.7}, "Yb": {"effective_coordination_number": 4.76, "oxygen_bond_angstrom": 2.19, "share_of_its_oxygens_on_Si": 0.71, "share_of_its_oxygens_on_Hf": 0.29}}, "Si_O_Si_bridges": 39, "oxygens_on_one_Si": 18, "O_O_bonds": 0}, "structure_from_the_learned_potentials": {"cell_angstrom": [10.5, 10.5, 29.0], "elements": "O O O O O Si Si O Si Si Si Si O O O O O O Si O O O Si O Si Si O Si Si O O O O O O Si O O O O Si O O O O Si Si Si O O O Si Si Si O O O O O O O Si O O O Si O O Si Si O O Hf Hf O Hf Hf O Hf O O O O O Hf O O O O Hf O O Hf Hf Hf Hf Hf O Hf O O Hf Hf O O O O O O O O Hf O O Hf O Hf O O O O O Hf O O Hf O O O O O Hf O O O O Hf O Hf O O O Hf O O Yb O O Yb O Ta O Yb O Yb O Yb O O O O O Yb Ta O O", "tags": "1110001010101101001111000100110001011100111010110101001111011100011100002121211222111211111221211111222121112222222222212111111221222111211212221111111111111111111111", "positions_angstrom": [[7.431, 0.557, 9.827], [1.131, 8.151, 9.464], [0.319, 8.526, 12.033], [3.056, 2.138, 5.144], [9.836, 2.84, 7.437], [6.588, 8.017, 8.393], [10.398, 8.157, 10.509], [6.633, 6.939, 7.189], [2.709, 8.244, 9.159], [5.746, 5.693, 6.701], [10.064, 4.206, 14.611], [9.728, 3.36, 5.882], [9.523, 9.535, 10.189], [3.205, 1.642, 12.765], [7.892, 8.933, 8.239], [3.212, 9.534, 12.789], [4.562, 0.267, 6.311], [6.863, 2.815, 7.377], [6.8, 7.685, 11.595], [1.988, 3.764, 13.046], [6.689, 3.284, 14.087], [6.583, 7.54, 9.939], [1.737, 2.535, 5.978], [1.404, 1.349, 7.054], [3.181, 6.99, 6.557], [0.19, 5.394, 9.981], [0.522, 5.616, 8.386], [4.098, 9.515, 7.178], [0.243, 9.258, 15.76], [5.584, 5.639, 15.487], [2.936, 9.624, 8.329], [5.341, 8.984, 8.067], [10.031, 4.957, 6.007], [10.23, 3.857, 10.353], [1.696, 6.51, 6.156], [0.623, 2.5, 10.749], [3.508, 8.306, 10.533], [4.399, 4.002, 11.989], [3.284, 7.019, 8.191], [5.412, 4.876, 8.063], [4.256, 9.307, 11.592], [0.499, 1.49, 9.52], [10.12, 2.618, 14.47], [1.871, 3.975, 6.746], [2.2, 2.928, 10.698], [6.883, 3.196, 5.782], [1.441, 5.261, 12.675], [3.137, 3.043, 12.042], [3.531, 8.483, 6.055], [6.484, 1.63, 12.028], [0.426, 2.668, 5.022], [6.525, 1.71, 13.651], [5.512, 3.273, 8.177], [0.095, 1.511, 8.009], [9.704, 6.682, 10.314], [7.993, 8.662, 12.079], [1.396, 5.616, 11.073], [2.417, 6.328, 13.335], [6.562, 4.777, 5.652], [4.884, 0.083, 10.725], [0.303, 7.716, 18.162], [8.538, 10.152, 9.023], [9.449, 0.382, 7.911], [4.343, 6.039, 5.977], [8.344, 2.953, 5.174], [6.06, 1.184, 10.517], [5.611, 2.495, 9.627], [6.834, 6.21, 12.224], [0.892, 5.282, 6.847], [4.426, 1.811, 5.935], [4.299, 2.592, 7.358], [5.72, 2.302, 5.087], [7.428, 1.848, 23.548], [1.919, 3.078, 17.062], [2.175, 0.705, 23.968], [0.18, 6.342, 19.935], [3.927, 1.855, 23.548], [0.701, 2.551, 18.616], [0.288, 0.986, 19.974], [2.172, 5.958, 23.976], [0.424, 3.108, 21.969], [9.175, 8.398, 23.917], [10.442, 5.149, 13.314], [2.645, 4.684, 20.315], [4.261, 3.435, 19.714], [5.679, 0.704, 23.971], [7.48, 10.475, 18.286], [5.462, 8.427, 12.186], [1.993, 10.254, 20.205], [7.253, 1.025, 20.097], [0.166, 10.3, 18.465], [0.422, 5.633, 22.161], [3.922, 7.108, 23.545], [1.913, 8.999, 18.592], [9.175, 9.766, 22.439], [0.904, 6.222, 16.614], [9.017, 8.98, 18.568], [5.606, 4.825, 20.419], [7.304, 6.167, 19.754], [7.575, 4.85, 18.274], [9.172, 5.956, 23.978], [0.424, 1.851, 23.548], [5.676, 9.769, 22.443], [8.984, 2.084, 19.88], [5.674, 5.96, 23.975], [9.01, 7.374, 19.952], [3.57, 2.403, 18.102], [1.981, 7.3, 19.978], [7.427, 0.383, 22.15], [5.674, 3.146, 23.923], [9.175, 3.143, 23.931], [2.174, 9.772, 22.439], [2.171, 8.399, 23.911], [0.424, 8.359, 21.958], [7.425, 7.105, 23.548], [0.424, 0.386, 22.153], [9.174, 4.515, 22.456], [7.434, 3.106, 21.969], [5.671, 8.401, 23.917], [8.873, 4.978, 15.356], [3.925, 8.36, 21.959], [0.302, 7.682, 15.275], [9.276, 3.65, 18.637], [1.628, 9.434, 16.597], [0.855, 4.414, 15.69], [5.682, 9.002, 18.619], [4.864, 10.352, 17.148], [7.429, 8.355, 21.961], [3.924, 5.632, 22.162], [7.295, 7.832, 18.185], [3.928, 0.386, 22.155], [5.674, 4.52, 22.453], [2.176, 3.146, 23.923], [5.684, 7.345, 20.022], [3.763, 3.722, 15.886], [3.812, 8.194, 18.54], [0.423, 7.107, 23.545], [2.787, 6.824, 16.045], [3.858, 6.518, 20.03], [9.173, 0.7, 23.969], [9.116, 10.087, 20.354], [7.426, 5.632, 22.162], [2.172, 4.519, 22.452], [3.926, 3.108, 21.966], [5.232, 1.146, 14.55], [1.791, 8.27, 13.52], [5.781, 2.199, 19.781], [2.285, 4.981, 17.614], [7.16, 4.199, 16.201], [10.419, 5.285, 18.23], [3.991, 5.458, 16.534], [2.501, 1.544, 15.826], [7.991, 0.91, 16.305], [6.146, 2.278, 16.721], [5.648, 4.995, 13.274], [9.163, 4.866, 20.386], [9.282, 10.197, 12.534], [0.346, 10.082, 14.313], [8.733, 2.694, 17.001], [0.12, 1.562, 11.993], [7.792, 0.769, 14.121], [4.589, 5.362, 18.342], [1.415, 1.558, 13.854], [4.497, 1.458, 16.291], [5.85, 9.993, 20.301], [9.293, 9.584, 16.458]]}, "structure_after_r2SCAN": {"cell_angstrom": [10.5, 10.5, 29.0], "elements": "O O O O O Si Si O Si Si Si Si O O O O O O Si O O O Si O Si Si O Si Si O O O O O O Si O O O O Si O O O O Si Si Si O O O Si Si Si O O O O O O O Si O O O Si O O Si Si O O Hf Hf O Hf Hf O Hf O O O O O Hf O O O O Hf O O Hf Hf Hf Hf Hf O Hf O O Hf Hf O O O O O O O O Hf O O Hf O Hf O O O O O Hf O O Hf O O O O O Hf O O O O Hf O Hf O O O Hf O O Yb O O Yb O Ta O Yb O Yb O Yb O O O O O Yb Ta O O", "tags": "1110001010101101001111000100110001011100111010110101001111011100011100002121211222111211111221211111222121112222222222212111111221222111211212221111111111111111111111", "positions_angstrom": [[7.526, 0.614, 9.843], [1.195, 8.175, 9.491], [0.425, 8.68, 12.056], [3.056, 2.138, 5.144], [9.836, 2.84, 7.437], [6.588, 8.017, 8.393], [10.491, 8.239, 10.552], [6.633, 6.939, 7.189], [2.765, 8.251, 9.174], [5.746, 5.693, 6.701], [10.298, 4.753, 14.532], [9.728, 3.36, 5.882], [9.594, 9.577, 10.166], [3.382, 1.833, 12.626], [7.892, 8.933, 8.239], [3.367, 9.649, 12.786], [4.562, 0.267, 6.311], [6.863, 2.815, 7.377], [6.949, 7.801, 11.586], [2.204, 3.966, 12.872], [6.698, 3.817, 13.88], [6.629, 7.607, 9.956], [1.737, 2.535, 5.978], [1.404, 1.349, 7.054], [3.181, 6.99, 6.557], [0.276, 5.503, 9.982], [0.522, 5.616, 8.386], [4.098, 9.515, 7.178], [0.418, 9.836, 15.596], [5.787, 6.304, 15.233], [2.936, 9.624, 8.329], [5.341, 8.984, 8.067], [10.031, 4.957, 6.007], [10.326, 3.995, 10.428], [1.696, 6.51, 6.156], [0.723, 2.634, 10.697], [3.59, 8.355, 10.532], [4.531, 4.201, 11.708], [3.284, 7.019, 8.191], [5.412, 4.876, 8.063], [4.385, 9.309, 11.599], [0.46, 1.572, 9.534], [10.449, 3.138, 14.583], [1.871, 3.975, 6.746], [2.306, 3.019, 10.539], [6.883, 3.196, 5.782], [1.796, 5.494, 12.492], [3.316, 3.194, 11.824], [3.531, 8.483, 6.055], [6.579, 1.86, 11.961], [0.426, 2.668, 5.022], [6.661, 2.22, 13.538], [5.512, 3.273, 8.177], [0.095, 1.511, 8.009], [9.79, 6.766, 10.391], [8.001, 8.934, 12.061], [1.616, 5.77, 10.899], [2.903, 6.514, 13.055], [6.562, 4.777, 5.652], [5.087, 0.056, 10.791], [0.553, 8.547, 18.045], [8.555, 10.149, 9.017], [9.449, 0.382, 7.911], [4.343, 6.039, 5.977], [8.344, 2.953, 5.174], [6.156, 1.244, 10.523], [5.608, 2.478, 9.604], [7.143, 6.329, 12.178], [0.892, 5.282, 6.847], [4.426, 1.811, 5.935], [4.299, 2.592, 7.358], [5.72, 2.302, 5.087], [7.686, 2.812, 23.339], [2.167, 3.844, 16.865], [2.434, 1.668, 23.758], [0.423, 7.262, 19.81], [4.186, 2.819, 23.338], [0.944, 3.397, 18.439], [0.543, 1.844, 19.747], [2.431, 6.922, 23.766], [0.683, 4.072, 21.76], [9.434, 9.362, 23.708], [10.848, 5.6, 13.234], [2.922, 5.599, 20.119], [4.543, 4.336, 19.51], [5.938, 1.668, 23.762], [7.757, 11.322, 18.081], [5.501, 8.3, 12.218], [2.249, 11.136, 20.009], [7.52, 1.904, 19.844], [0.439, 11.143, 18.25], [0.681, 6.597, 21.952], [4.181, 8.072, 23.336], [2.177, 9.842, 18.411], [9.434, 10.73, 22.229], [1.162, 6.968, 16.582], [9.265, 9.832, 18.41], [5.861, 5.748, 20.21], [7.55, 7.053, 19.528], [7.86, 5.745, 18.054], [9.431, 6.92, 23.769], [0.683, 2.815, 23.339], [5.935, 10.733, 22.233], [9.251, 2.969, 19.736], [5.933, 6.924, 23.765], [9.245, 8.272, 19.798], [3.834, 3.283, 17.939], [2.238, 8.192, 19.811], [7.686, 1.347, 21.941], [5.933, 4.11, 23.713], [9.434, 4.107, 23.721], [2.433, 10.736, 22.23], [2.43, 9.363, 23.702], [0.683, 9.323, 21.749], [7.684, 8.069, 23.338], [0.683, 1.35, 21.943], [9.433, 5.479, 22.246], [7.693, 4.07, 21.76], [5.93, 9.364, 23.708], [8.967, 5.487, 14.98], [4.184, 9.324, 21.75], [0.382, 8.236, 15.201], [9.526, 4.524, 18.502], [1.825, 10.059, 16.385], [0.937, 5.165, 15.704], [5.932, 9.846, 18.484], [4.992, 11.142, 17.155], [7.688, 9.319, 21.752], [4.182, 6.596, 21.953], [7.544, 8.686, 18.037], [4.187, 1.35, 21.946], [5.934, 5.484, 22.244], [2.435, 4.11, 23.713], [5.927, 8.234, 19.86], [3.932, 4.485, 15.649], [4.058, 8.981, 18.33], [0.682, 8.071, 23.335], [2.94, 7.521, 15.628], [4.118, 7.384, 19.783], [9.432, 1.663, 23.759], [9.384, 10.986, 20.154], [7.685, 6.596, 21.952], [2.431, 5.483, 22.242], [4.185, 4.072, 21.756], [5.393, 1.659, 14.481], [2.005, 8.369, 13.534], [6.081, 3.126, 19.587], [2.569, 5.778, 17.423], [7.335, 4.927, 16.01], [10.728, 6.116, 18.184], [4.206, 6.235, 16.274], [2.73, 2.257, 15.744], [8.444, 1.732, 16.091], [6.409, 2.985, 16.524], [5.521, 5.472, 13.023], [9.376, 5.784, 20.209], [9.441, 10.401, 12.417], [0.473, 10.547, 14.128], [8.931, 3.564, 16.919], [0.272, 1.779, 12.012], [7.99, 1.385, 14.052], [4.863, 6.206, 18.093], [1.627, 1.918, 13.785], [4.737, 2.185, 16.172], [6.111, 10.911, 20.114], [9.528, 10.284, 16.33]]}, "run_times": ["melt and quench of 2 cells with the learned potential PET-MAD, 64 runs (166 atoms): 2,061 to 5,567 s each on 4 vCPUs (AMD EPYC, Intel Xeon).", "r²SCAN relaxation in VASP, 128 runs (166 atoms): 935 to 7,889 s each on 16 vCPUs (AMD EPYC, Intel Xeon).", "HSE06 single point in VASP, 4 runs (166 atoms): 1,552 to 1,945 s each on 16 vCPUs (AMD EPYC)."]}